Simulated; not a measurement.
{"formula": "UO3", "space_group": "Pm-3m", "property": "point defect", "of": {"defect": "U vacancy"}, "method": {"name": "HSE06 supercell at one k-point, with the atoms held where r²SCAN left them after a search in PBEsol, and corrected for its size", "program": "VASP 6.6.1, with our DFT code for the band gap and the permittivities, and pydefect 0.10.1 for the correction"}, "notes": ["Each charge's spin was chosen at a k-point that splits degenerate levels, and in PBEsol unless another came close there, so a higher one may be the true one. Only the nearest neighbours are listed, so longer bonds may be left out.", "The remaining notes are on the crystal's structure and ground state.", "A real form can lie above another if it is made at high pressure or temperature. DFT can also misrank two forms, as r²SCAN puts rutile above anatase, and hcp Co above bcc.", "Where empty 5f levels set the gap, that in r²SCAN can be far narrower than a hybrid functional's, and we haven't tested it against measurement.", "With spin–orbit coupling a gap in r²SCAN is usually too narrow, so it needn't be nearer the real one than the gap without."], "caution": "Some of these results are doubtful; see the notes after them.", "structure": {"cell": {"a": 4.14}, "sites": [["U", "1a", 0, 0, 0], ["O", "3d", 0.5, 0, 0]], "relaxed_in": "r²SCAN", "starting_structure": "a measured one from the Crystallography Open Database"}, "values": {"host_band_gap_eV": 3.24, "stable_charges": null, "transition_levels": [{"charges": "+1/-2", "above_valence_band_eV": null, "below_conduction_band_eV": null}, {"charges": "-2/-6", "above_valence_band_eV": 2.0, "below_conduction_band_eV": 1.24}]}, "ground_state": {"method": "r²SCAN", "program": "our DFT code", "energy_above_hull_meV_per_atom": 19, "magnetic_order": "none"}, "notes_on_the_results": {"notes": ["The perfect crystal gains by a distortion that a defect or a carrier set off in another calculation, so it is probably unstable at 0 K, and these numbers are for the undistorted form.", "Charges from +2 to −6 were calculated, in a supercell of 48 atoms whose images lie 10.1 Å apart. There, at one mean-value k-point, away from Γ, VASP relaxed 61 defect structures with PBEsol, and then, with r²SCAN, the best at each charge that the defect held. A relaxation stops, often at its first step in the second functional, once it is predicted to gain under 4 meV more in the first or 8 meV in the second, and that gain is counted. One that runs out of steps may have up to 50 meV left. The size correction (after Kumagai and Oba) uses a static permittivity of 23.", "VASP then ran HSE06 on eight of the defect's structures and on the perfect cell, with the atoms held. Those are the states that were stable in r²SCAN or might become so, and the hybrid hasn't tested any other charge. The valence-band top is the perfect cell's highest level, moved by r²SCAN's step from its k-point to the true top, and the gap of 3.2 eV is HSE06's by our DFT code. These values leave out spin–orbit coupling, which narrows the ground state's gap by 0.84 eV.", "The study in r²SCAN has these doubts. The closed shell at a charge of 0 came out unstable beside a stable open one, from whose structure it wasn't started. So a lower form or spin of it may have been missed, and its energy and levels aren't settled. The hybrid ran only on its structures, so a level beside a charge of 0 isn't settled here either.", "As the Fermi level rises through the gap, the defect's charge seems to go from +1 to −2, then −6. (+1/−2) isn't settled, and came out 1.34 eV above the valence-band top and 1.90 eV below the conduction-band bottom. It takes more than one electron at once (negative U), and there the charge 0 lies 0.85 eV higher and −1 lies 0.88 eV higher. (−2/−6) lies 2.00 eV above the valence-band top and 1.24 eV below the conduction-band bottom. It takes more than one electron at once (negative U), and there the charge −3 lies 0.26 eV higher, −4 lies 0.77 eV higher and −5 lies 1.51 eV higher.", "Counting from the valence-band top, the study from r²SCAN's energies, in the same gap, has (+1/−2) at 1.41 eV; (−2/−6) at 1.92 eV. Not all of that study's levels are settled.", "At a charge of −6, its 6 nearest O (at first 2.07 Å away) move about 0.2 Å outwards. At a charge of −2, with two unpaired electrons and 97% of the atoms' spin on two O, its 6 nearest O (at first 2.07 Å away) move by up to 0.2 Å outwards and 0.6 Å inwards, and two O have formed a bond of 1.22 Å. At a charge of +1, with one unpaired electron and 75% of the atoms' spin on two O, one O atom nearby moves 2.0 Å, and then has 1 O at 1.29 Å, while one other O atom moves 1.1 Å, and 4 atoms have between them formed 2 O–O bonds of 1.25 to 1.29 Å.", "At a charge of +1, HSE06 leaves a force of 1.7 eV/Å, net of any in the perfect cell, on an atom, so that state might gain up to some tenths of an eV by relaxing.", "At a charge of −4 or above, the vacancy's holes can bond the anions around it in many ways. So further starting structures brought those anions together, or moved one towards the empty site. The most promising new structures, if any, were also relaxed in r²SCAN, and count where it finds them clearly lower. A still lower one isn't ruled out. Much of the conduction-band bottom lies on U, whose 5f levels r²SCAN misplaces, so the defect's levels are less sure than usual. At a charge of −6 the correction for the cell's size is 3.4 eV. It takes the charge as a point, and hasn't been tested here at so high a charge, so what rests on that state is less sure than usual. Not every starting structure settled in the search for a distortion that traps a hole at a charge of −6, so a lower state at a charge of −5 may have been missed.", "HSE06 often makes so wide a gap too narrow, by a few tenths of an eV or, in the widest, by over 2 eV, so levels may lie further from one edge or both than is given, and one just inside the true gap may be missed.", "The remaining notes are on the crystal's structure and ground state.", "The crystal lies 19 meV per atom above another structure of this formula, one from our own calculations in space group I4/mmm."], "on_the_method": {"known_error": "This sort of defect wasn't checked systematically, but donors' levels deeper than 0.1 eV were 0.3 eV from measured ones on average, and anion vacancies' 0.5 eV."}}, "run_times": {"this_property": ["Our DFT code, r²SCAN single point (4 atoms, 128 k-points): 2 s on 4 vCPUs (AMD EPYC).", "Our DFT code, HSE06 single point (4 atoms, 128 k-points): 5 s on 16 vCPUs (Intel Xeon).", "Our DFT code, r²SCAN single point with band energies (4 atoms, 256 k-points, bands at 4 k-points): 6 s on 4 vCPUs (Intel Xeon).", "Our DFT code, r²SCAN DFPT Γ-point phonons, permittivity and Born charges with their ground state (4 atoms, 256 k-points, 256-point k-mesh for the field's response in a reduced basis, 800-point k-mesh for the sum of the electric susceptibility): 91 s on 4 vCPUs (Intel Xeon).", "pydefect, finite-size charge corrections, 80 runs: 1 to 4 s each on 4 vCPUs, summing to 2.8 min.", "Its runs, timed or not, include those on the perfect crystal, and the semilocal search for the defect's structures."]}}